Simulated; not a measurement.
{"formula": "CuPS3", "space_group": "C2/m", "property": "refractive index and optical absorption", "method": {"name": "r²SCAN by independent particles, moved to HSE06's gap, without excitons, local fields, phonons or spin–orbit coupling", "program": "dft", "known_error": "In our tests on 54 crystals with direct gaps over 1.2 eV, it missed the refractive index measured below the gap by 3% on average, while Abbe numbers were about a quarter too high, and absorption near the edge was often only half the measured."}, "notes": ["Local fields, which are strong in a molecule or a molecular ion, would lower the index most along its bonds, and can halve the birefringence.", "The onsets share the error of HSE06's gap. In our tests on 80 compounds of Cu or Ag, HSE06 missed the measured gap by 0.35 eV on average, and was usually too narrow.", "Coordinates of k are in the reciprocal axes of the conventional cell.", "The remaining notes are on the crystal's structure and ground state.", "r²SCAN puts Cu's and Ag's filled d levels too high, so such a compound's gap is typically 0.6 to 1.1 eV too narrow, and can close."], "values": {"refractive_index_at_long_wavelengths": 2.47, "electronic_permittivity": 6.12, "refractive_index_at_589_nm": 2.72, "refractive_index_at_589_nm_by_polarisation": {"along b": 2.53, "at 51° from c": 2.74, "at 16° from a": 2.88}, "birefringence_at_long_wavelengths": 0.23, "birefringence_at_589_nm": 0.345, "abbe_number": null, "onset_of_direct_absorption_at_1_per_μm_eV": 2.33, "onset_above_band_gap_eV": 0.64, "onset_of_direct_absorption_at_10_per_μm_eV": 2.75, "direct_absorption_at_589_nm_per_μm": 0, "efficiency_of_an_ideal_solar_cell_0.5_μm_thick_by_direct_absorption_percent": 10.7}, "structure": {"cell": {"a": 10.544, "b": 6.463, "c": 7.76, "beta": 125.71}, "sites": [["Cu", "4g", 0, 0.2512, 0], ["P", "4i", 0.3574, 0, 0.2883], ["S", "4h", 0, 0.2598, 0.5], ["S", "4i", 0.1534, 0, 0.2556], ["S", "4i", 0.3476, 0, 0.0188]], "relaxed_in": "r²SCAN", "starting_structure": "a calculated one from the Alexandria database"}, "ground_state": {"method": "r²SCAN", "program": "dft", "energy_above_hull_meV_per_atom": 65, "magnetic_order": "none"}, "notes_on_the_results": {"notes": ["Every transition is moved up by 1.00 eV, which makes the least direct gap 2.12 eV, as in HSE06. The band gap in HSE06 is 1.69 eV, and without phonons nothing is absorbed between the two.", "The transition across r²SCAN's least direct gap, at the zone-boundary point k = (1, 0, −0.5), is forbidden or nearly so: its Kane energy 2|p|²/m is under 0.01 eV. The first transition at that point whose mean Kane energy is 1 eV or more lies 2.91 eV higher.", "Some polarisation reaches 1 per μm at 2.29 eV, and at 2.45 eV all of them do, a spread of 0.16 eV. The first polarisation lies at 26° from c and the last at 56° from c, 82° apart.", "Up to 9 eV, the mean ε₂, smoothed by 0.1 eV, has peaks of 5.5 at 3.8 eV, 4.8 at 5.6 eV, 5.9 at 6.8 eV and 6.4 at 7.9 eV.", "The mean index rises by 0.3039 from 656 to 486 nm, for an Abbe number of 5.7, which doesn't count, since the crystal absorbs at or near those wavelengths.", "Sunlight (AM1.5G) offers 22.9 mA/cm² above the band gap of 1.69 eV, of which a film 500 nm thick on a mirror, with no reflection at its front, absorbs 8.5 by direct transitions. With only the radiative loss of a perfect absorber with that gap, a film's efficiency would be 10.7%. With so indirect a gap a real film also absorbs with a phonon's help, as silicon does, and could be far more efficient.", "The remaining notes are on the crystal's structure and ground state.", "The crystal lies 65 meV per atom above another structure of this formula, one from the Materials Project in space group P4_2/mnm."]}, "run_times": {"this_property": ["HSE06 single point with band energies (10 atoms, 75 k-points, bands at 8 k-points): 16 s on 16 vCPUs (AMD EPYC).", "r²SCAN single point with independent-particle optics (10 atoms, 160 k-points, 80-point k-mesh for the optics, 83 bands, k·p interpolation between the k-points): 47 s on 4 vCPUs (AMD EPYC).", "r²SCAN single point with independent-particle optics (10 atoms, 160 k-points, 1 k-point for the optics, 15 empty bands): 21 s on 4 vCPUs (AMD EPYC).", "Together these used 8.8 vCPU-minutes."]}}